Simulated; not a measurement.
{"title": "A matched pair for the selective deposition of Mo: Mo(CO)₆, with BuNH₂ as the inhibitor, on TiN(100) and on SiO₂", "precursor": "Mo(CO)₆ [hexacarbonylmolybdenum]", "inhibitor": "BuNH₂ [butylamine]", "co-reactant": "H₂ [hydrogen]", "series": ["Selective deposition: each precursor, after BuNH₂ [butylamine], on two surfaces. The first is bare TiN(100), and the second is amorphous SiO₂ with 4.1 OH per nm²", "Selective deposition: Mo(CO)₆ [hexacarbonylmolybdenum], after each inhibitor, on two surfaces. The first is bare TiN(100), and the second is amorphous SiO₂ with 4.1 OH per nm²"], "method": "Plane-wave PAW DFT, on periodic slabs. Learned potentials quenched any glass and proposed the poses and paths, and r²SCAN+rVV10 refined the lowest, so it gives the structures, bond lengths and charges. The other functionals' energies are single points on those structures, with hybrids only where the slab has a gap. A lower pose or path may exist, and only a few sorts of first reaction were searched. On a layer those were up to three sorts at what is left of the surface, and one attack on the inhibitor.", "known_errors": "Such calculations failed our test of whether they predict a measured selectivity. A kinetic rule, which we fixed beforehand, turned their energies into a call of growth on one surface, on the other, or with no selectivity. It was right for 22 of 50 published cases (44%), where always saying “no selectivity” is right for 25. Of the 25 selective cases it got 6 and had 3 backwards, and it called 9 of the other 25 selective. Where all the functionals agreed it was right for 19 of 38. On 24 further cases it got 11, as does that same guess. This tests the slabs, the energies and that rule together, and says nothing of any one energy's accuracy. The simpler comparisons of rates that are given here weren't tested themselves, and neither they nor the methods' agreement should be read as a forecast of whether or where a film grows. Each surface is one small, ideal patch, which is taken to stay as it is. A rate is that of the most reactive site that was found, however scarce, so a face with few such sites can seem as reactive as one with many. Steps, grain boundaries, dirt, later reactions, the precursor's decomposition in the gas and the growth of nuclei are left out, so a ratio of first steps' rates isn't a film's selectivity. This method's transition states missed our check against measurements: r²SCAN+rVV10 put 18 of 19, mostly of small molecules on silicon and metals, lower against the gas than experiments do, and was off by 0.38 eV on average (76% of their mean size, or 3.7 decades in a rate at 250 °C), and rev-vdW-DF2 by 0.30 eV (59%). A second check judged r²SCAN+rVV10's mean errors by pass marks that we fixed beforehand. Its measurements are mostly of small molecules, and its desorptions mostly of weakly bound ones, near 200 K. The 55 free-energy barriers to desorption from metals were 22% off, mostly too high, which passes, but is no better than guessing one value for all (rev-vdW-DF2 was 30% off, mostly too low, and misses). Without Au and Ag r²SCAN+rVV10's error is 32%, which would miss. The 31 on bare oxides and graphite were 18% off, which passes (rev-vdW-DF2 was 29% off, and misses). The 20 prefactors of desorption were 1.5 decades off, mostly too high, which only just passes, but is no better than guessing one value for all. The 16 free-energy barriers to a first reaction on metals were 26% off, mostly too low, which misses (rev-vdW-DF2 was 26% off, mostly too low, and misses). The 14 free-energy barriers to a layer's decomposition on metals were 51% off, mostly too high, which misses, and is no better than guessing one value for all (rev-vdW-DF2 was 50% off, and misses). The worst was four times too high, in a perfect layer that left its fragments no free site, and 3 more layers gave no value. The 10 chances that a precursor reacts at a collision were 4.2 decades off, too high in 8, which misses, and is no better than guessing one value for all (rev-vdW-DF2 was 4.0 decades off, too high in 8, and misses). About half of those references are our estimates from the dose that saturates a face, whereas the calculation is for its best site. The 12 chances that H₂ or CH₄ reacts at a collision with a metal were 1.6 decades off, too high in 12, which passes (rev-vdW-DF2 was 1.0 decades off, too high in 10, and passes). The 43 full layers' densities were 27% off, which misses. On metals the outcome was right for 42 of 43 molecules that react on heating, and 18 of 27 that leave whole, which misses. Another 5 of its slowest cases hadn't ended. No rate was checked for a precursor of Mo, Ru or Hf, on a native oxide, or for any precursor on a layer. The SiO₂ slab isn't in its lowest form. The values here count from the slab as it was prepared, unless they say otherwise.", "definitions": "Energies are electronic ones, in eV, with no zero-point term. A binding energy, a top and a reaction energy count from the surface and the molecule apart, and are negative where they lie lower. A reaction's top is its highest saddle, or what stands in for one, and its products may lie higher still. Its barrier is that top above the whole molecule's bound state, as it's given. No barrier was searched between that state and the gas or a path's start, so the desorption barrier is taken as the binding's size. A reaction's values are those of the site where its path was followed, and its product may lie lower at another. A table of the fastest reaction's rates takes each method's own fastest at each temperature. But on a layer each reaction's way in from the gas was followed too, and gives the top where it's the harder step. A layer's loss counts from the intact layer, with any co-reactant apart. It's that of one of the better-held molecules, so a weaker one may go sooner, and the last ones later. A method that has no value for it is given r²SCAN+rVV10's in the fates. Those and the uptakes are a freshly dosed layer's, before any co-reactant. A star marks what is bound to the surface, and ·H a molecule or ligand that has taken up a hydrogen.", "rates": {"about": "Rates are by transition-state theory, from each named method's energies on r²SCAN+rVV10's structures, with a value for each temperature. The spread is the range of the methods' logarithms. rev-vdW-DF2 and optB88-vdW are close kin, so their agreement shows little. Gases are ideal, with their translation, rigid rotation, symmetry number and spin. Calculated vibrations are r²SCAN+rVV10's harmonic ones, of the whole molecule and of the surface's light atoms that it engages. A small imaginary one counts as real, and any under 50 cm⁻¹ is raised to that. Estimated vibrations come from a rule of ours, which turns a gas's rigid motions into soft vibrations and is fitted to calculated ones, so their prefactors are only typical ones. On 919 calculated states, most of them outside that fit, it misses the free energy's thermal part by 12% on average (about 13-fold in a rate at 280 °C), and by far more with bulky ligands, so it's shifted to match a like calculated state where there is one. For a bulky precursor that is bonded or reacting on an insulator's layer, that shift instead comes from fits of ours to how tightly its structure is held, made on about 4,000 calculated states. With each face left out in turn, they miss those states' thermal part by 5% on average (about threefold in a rate at 250 °C). They're less sure in the most crowded states, and at a top that is no saddle. On a conductor's layer the same fits are used, and are less sure, since they were made on insulators. They're corrected there by half of their mean miss on the clean face, for that precursor or else for others. Every site is taken to cover 0.2 nm², to match the calculated one, to ignore its neighbours and to trap each molecule that strikes it while it's empty. Desorption follows from that by detailed balance. “At once” marks a constant over kT/h, about 10¹³ s⁻¹, where this theory fails and no spread is given. A reaction's rate is how fast an unreacted site is converted for good, if that were its only reaction. A product can fall back until its by-product leaves, or until a further step uses it up, which is assumed to take a second. Only the time that a site spends unreacted is counted, so a rate can exceed that step's. A layer's group that leaves as a molecule counts as lost only once it's in the gas. An H atom that splits off an arriving molecule on a metal is assumed not to return. The rate includes the wait for a molecule, so it can't exceed the collisions, and methods that all reach that limit may still differ on the barrier. Tunnelling, other conformers and a weakly bound molecule's free gliding are left out, so the spread isn't the whole error. These are single steps on an ideal face, and not rates of growth.", "celsius": [150, 250, 350], "pressures_Pa": {"precursor": 10, "inhibitor": 100, "co-reactant": 100}}, "surfaces": {"TiN(100)": {"is": "bare TiN(100)", "work_function_eV": {"r²SCAN+rVV10": 2.79}}, "SiO₂": {"is": "amorphous SiO₂ with 4.1 OH per nm²", "note": "This is one patch of 1.5 nm² of one glass, whose sites differ from each other and from other patches'. It has strained small rings, and hollows about 5 Å deep.", "slab's_band_edges_from_the_vacuum_eV": {"r²SCAN+rVV10": {"highest_filled": -8.15, "lowest_empty": -1.93}, "HSE06-D3(BJ)": {"highest_filled": -9.09, "lowest_empty": -1.75}}}}, "precursor_on_the_clean_surfaces": {"TiN(100)": {"whole_molecule": {"held_by": "2 bonds between its C and the face's Ti and 4 bonds between its O and the face's Ti", "shortest_distances_Å": {"its C to the face's Ti": 2.12, "its O to the face's Ti": 2.11}, "its_most_stretched_bond": "Mo–C, by 9%", "bader_charge_of_the_bound_molecule_e": -1.31, "binding_energy_eV": {"r²SCAN+rVV10": -1.66, "rev-vdW-DF2": -1.1, "optB88-vdW": -1.33, "spread": "0.56 eV (34%)"}, "vibrations": "calculated", "desorption": {"log10_prefactor_per_second_at_250_C": 19.5, "log10_rate_constant_per_second": {"r²SCAN+rVV10": [0.3, 4.0, 6.5], "rev-vdW-DF2": [7.0, 9.4, 11.0], "optB88-vdW": [4.2, 7.2, 9.1], "spread": [6.7, 5.4, 4.5]}}}, "fastest_reaction_by_r²SCAN+rVV10_at_250_C": {"equation": "Mo(CO)₆ → Mo(CO)₅* + CO* (one of its paths)", "doubts": ["Some of these results are doubtful; see the notes after them."], "sort": "scission of its Mo–CO bond", "lengths_at_its_top_Å": {"Mo–C, parting": 2.5}, "bader_charge_of_the_gas's_atoms_at_its_end_e": -1.59, "reaction_energy_eV": {"r²SCAN+rVV10": -2.49, "rev-vdW-DF2": -1.81, "optB88-vdW": -2.11, "spread": "0.68 eV (27%)"}, "vibrations": "calculated", "log10_prefactor_per_second_at_250_C": 13.7, "notes_on_the_results": {"doubts": ["Its saddle is DFT's version of a proposed path's top, and wasn't joined to the reactants and the product, so a higher one may lie on the way.", "Its reaction energy is that of a lower form of the product, to which no way was calculated."]}}, "other_reactions": [{"equation": "Mo(CO)₆ → MoC₆O₆*, with new covalent bonds", "no_result": "DFT followed it, but its top, its product or its rate was unsound, so its values are left out. As calculated it wasn't clearly faster than those that are given, though it might be."}, {"equation": "Mo(CO)₆ → Mo(CO)₅* + CO* (one of its paths)", "doubts": ["Some of these results are doubtful; see the notes after them."], "r²SCAN+rVV10": {"reaction_energy_eV": -2.49}, "notes_on_the_results": {"doubts": ["Its saddle is very loose, or another motion's.", "Its reaction energy is that of a lower form of the product, to which no way was calculated."]}}]}, "SiO₂": {"cell": "1.45 nm², 101 atoms before the gas, 1×1 k-points and 540 eV", "whole_molecule": {"held_by": "2 hydrogen bonds between its O and the face's H", "shortest_distances_Å": {"its O to the face's H": 1.9}, "bader_charge_of_the_bound_molecule_e": 0.0, "binding_energy_eV": {"r²SCAN+rVV10": -0.76, "rev-vdW-DF2": -0.64, "optB88-vdW": -0.95, "HSE06-D3(BJ)": -0.89, "ωB97M-V": -0.78, "spread": "0.31 eV (41%)"}, "vibrations": "calculated", "desorption": {"log10_prefactor_per_second_at_250_C": 17.6, "log10_rate_constant_per_second": {"r²SCAN+rVV10": [9.9, 11.4, 12.3], "rev-vdW-DF2": [11.3, 12.5, "at once"], "optB88-vdW": [7.5, 9.5, 10.8], "HSE06-D3(BJ)": [8.3, 10.1, 11.3], "ωB97M-V": [9.6, 11.1, 12.2], "spread": [3.8, 3.0, null]}}}, "fastest_reaction_by_r²SCAN+rVV10_at_250_C": {"equation": "Mo(CO)₆ → Mo(CO)₅* + CO", "sort": "loss of its CO to the gas", "lengths_at_its_top_Å": {"Mo–C, parting": 3.02, "Mo–O, forming": 2.88}, "reaction_energy_with_the_by_product_in_the_gas_eV": {"r²SCAN+rVV10": 0.25, "rev-vdW-DF2": 0.41, "optB88-vdW": 0.06, "HSE06-D3(BJ)": 0.16, "ωB97M-V": 0.05, "spread": "0.36 eV (144%)"}, "desorption_barrier_of_the_by_product_eV": {"r²SCAN+rVV10": 0.11, "rev-vdW-DF2": 0.09, "optB88-vdW": 0.14, "HSE06-D3(BJ)": 0.12, "ωB97M-V": 0.11, "spread": "0.05 eV (45%)"}, "vibrations": "calculated", "log10_prefactor_per_second_at_250_C": 13.3}}}, "inhibitor_on_the_clean_surfaces": {"TiN(100)": {"whole_molecule": {"held_by": "1 bond between its N and the face's Ti", "shortest_distances_Å": {"its N to the face's Ti": 2.3}, "bader_charge_of_the_bound_molecule_e": -0.01, "binding_energy_eV": {"r²SCAN+rVV10": -1.34, "rev-vdW-DF2": -1.19, "optB88-vdW": -1.32, "spread": "0.15 eV (11%)"}, "vibrations": "calculated", "desorption": {"log10_prefactor_per_second_at_250_C": 17.9, "log10_rate_constant_per_second": {"r²SCAN+rVV10": [3.2, 6.0, 7.9], "rev-vdW-DF2": [5.0, 7.5, 9.2], "optB88-vdW": [6.2, 8.0]}}}, "fastest_reaction_by_r²SCAN+rVV10_at_250_C": {"equation": "BuNH₂ → C₄H₁₀N* + H*, by N–H scission, with the H going to the face's N", "doubts": ["Some of these results are doubtful; see the notes after them."], "sort": "scission of its N–H bond at the face's N", "lengths_at_its_top_Å": {"N–H, parting": 1.48, "H–N, forming": 1.18}, "bader_charge_of_the_gas's_atoms_at_its_end_e": -0.21, "reaction_energy_eV": {"r²SCAN+rVV10": -0.37, "rev-vdW-DF2": -0.17, "optB88-vdW": -0.3, "spread": "0.20 eV (54%)"}, "vibrations": "calculated", "log10_prefactor_per_second_at_250_C": 12.7, "notes_on_the_results": {"doubts": ["By r²SCAN+rVV10 at 250 °C its H could return within a second, so its rate holds only if that H is carried off."]}}, "other_reactions": [{"equation": "BuNH₂ → C₄H₁₀N* + H*, by C–H scission, with the H going to the face's N", "r²SCAN+rVV10": {"reaction_energy_eV": -0.07}, "notes_on_the_results": {"doubts": ["At 250 °C its product mostly falls back."]}}, {"equation": "BuNH₂ → C₄H₁₀N* + H*, by C–H scission, on the face's metal atoms", "r²SCAN+rVV10": {"reaction_energy_eV": -0.72}}]}, "SiO₂": {"cell": "1.45 nm², 101 atoms before the gas, 1×1 k-points and 540 eV", "whole_molecule": {"held_by": "1 hydrogen bond between its N and the face's H and 1 hydrogen bond between its H and the face's O", "shortest_distances_Å": {"its N to the face's H": 1.41, "its H to the face's O": 2.0}, "bader_charge_of_the_bound_molecule_e": 0.14, "binding_energy_eV": {"r²SCAN+rVV10": -1.31, "rev-vdW-DF2": -1.29, "HSE06-D3(BJ)": -1.35, "ωB97M-V": -1.23}, "vibrations": "calculated", "desorption": {"log10_prefactor_per_second_at_250_C": 18.3, "log10_rate_constant_per_second": {"r²SCAN+rVV10": [6.2, 8.2], "rev-vdW-DF2": [3.6, 6.5, 8.3], "optB88-vdW": [1.1, 4.4, 6.6], "HSE06-D3(BJ)": [2.9, 5.8, 7.8], "ωB97M-V": [4.3, 7.0, 8.8]}}}, "fastest_reaction_by_r²SCAN+rVV10_at_250_C": {"equation": "OH* + BuNH₂ → C₄H₁₀N* + H₂O", "doubts": ["Some of these results are doubtful; see the notes after them."], "sort": "condensation of its N–H with the face's O–H group", "lengths_at_its_top_Å": {"N–H, parting": 1.24, "O–H, parting": 1.53, "Si–N, forming": 1.81, "H–O, forming": 1.24}, "reaction_energy_with_the_by_product_in_the_gas_eV": {"r²SCAN+rVV10": 0.26, "rev-vdW-DF2": 0.23, "optB88-vdW": 0.15, "HSE06-D3(BJ)": 0.19, "ωB97M-V": 0.23, "spread": "0.11 eV (42%)"}, "the_same_with_the_product_settled_to_a_lower_form_which_the_rates_do_not_use_eV": {"r²SCAN+rVV10": 0.15, "rev-vdW-DF2": 0.1, "optB88-vdW": -0.06, "HSE06-D3(BJ)": 0.05, "ωB97M-V": 0.1, "spread": "0.21 eV (140%)"}, "desorption_barrier_of_the_by_product_eV": {"r²SCAN+rVV10": 0.5, "rev-vdW-DF2": 0.47, "optB88-vdW": 0.53, "HSE06-D3(BJ)": 0.46, "ωB97M-V": 0.46, "spread": "0.07 eV (14%)"}, "vibrations": "calculated", "log10_prefactor_per_second_at_250_C": 12.5, "notes_on_the_results": {"doubts": ["Another proposed path, which might be lower, came to nothing in DFT."]}}, "other_reactions": [{"equation": "BuNH₂ → C₄H₁₀N* + H*, by N–H scission, opening one of the face's Si–O bonds", "r²SCAN+rVV10": {"reaction_energy_eV": -0.61}, "notes_on_the_results": {"doubts": ["At 250 °C its product mostly falls back."]}}]}}, "inhibitor_layers": {"TiN(100)": {"form": "a layer of C₄H₁₀N from BuNH₂, held by N–Ti bonds (BuNH₂ → C₄H₁₀N* + ½ H₂)", "doubts": ["Some of these results are doubtful; see the notes after them."], "molecules_in_the_cell": 10, "molecules_per_nm2": 5.6, "height_Å": 7.4, "bonds_to_the_face": {"N–Ti": {"for_each_molecule": 1.0, "mean_Å": 1.93}}, "share_of_the_face_hidden_from_above": 1.0, "widest_opening_from_above_Å": 0.0, "widest_opening_with_one_missing_Å": 2.0, "energy_of_adding_the_first_eV": {"r²SCAN+rVV10": -0.93, "rev-vdW-DF2": -0.72, "optB88-vdW": -0.91, "spread": "0.21 eV (23%)"}, "loss_by_heat": {"equation": "C₄H₁₀N* → C₄H₉N + H*", "note": "In r²SCAN+rVV10 its top is crossed far faster than this, and the rate is set by the escape of what leaves.", "reaction_energy_with_the_by_product_adsorbed_eV": {"r²SCAN+rVV10": 1.16, "rev-vdW-DF2": 1.04, "optB88-vdW": 1.07, "spread": "0.12 eV (10%)"}, "reaction_energy_with_the_by_product_in_the_gas_eV": {"r²SCAN+rVV10": 2.5, "rev-vdW-DF2": 2.2, "optB88-vdW": 2.46, "spread": "0.30 eV (12%)"}, "vibrations": "calculated", "log10_rate_per_molecule_per_second": {"r²SCAN+rVV10": [-8.7, 0.1], "rev-vdW-DF2": [-5.1, -0.6, 2.5], "optB88-vdW": [-8.2, -3.1, 0.4]}}, "loss_by_H₂": {"equation": "C₄H₁₀N* + H₂ → BuNH₂ + H* (one of its paths)", "reaction_energy_with_the_by_product_in_the_gas_eV": {"r²SCAN+rVV10": 1.28, "rev-vdW-DF2": 1.15, "optB88-vdW": 1.44, "spread": "0.29 eV (23%)"}, "vibrations": "calculated"}, "notes_on_the_results": {"doubts": ["The program warned of the cell with 11 molecules (density in vacuum)."]}}, "SiO₂": {"form": "a layer of C₄H₁₀N from BuNH₂, held by N–Si bonds, in place of some of the face's OH (BuNH₂ + OH* → C₄H₁₀N* + H₂O)", "molecules_in_the_cell": 5, "height_Å": 3.7, "bonds_to_the_face": {"N–Si": {"for_each_molecule": 1.0}}, "hydrogen_bonds": {"the face's O–H to its N": {"for_each_molecule": 0.2, "mean_Å": 1.83}, "its N–H to the face's O": {"for_each_molecule": 0.2, "mean_Å": 1.93}}, "share_of_the_face_hidden_from_above": 0.85, "widest_opening_from_above_Å": 2.6, "widest_opening_with_one_missing_Å": 2.5, "face's_protons_left_in_the_cell": {"O–H": 1}, "energy_of_adding_the_first_eV": {"r²SCAN+rVV10": 0.05, "rev-vdW-DF2": -0.01, "optB88-vdW": -0.16, "HSE06-D3(BJ)": -0.09, "ωB97M-V": -0.04, "spread": "0.21 eV"}, "notes_on_the_results": {"doubts": ["By r²SCAN+rVV10 this form wouldn't be taken up in 100 s at 100 Pa and then stay for a second, between 100 and 300 °C, so the layer may not form.", "At 200 °C, with the inhibitor at 100 Pa and what it gives off at 0.1 Pa, this layer's free energy is about 0.4 eV a cell above that of a layer of 1 molecule, by r²SCAN+rVV10 and a lone molecule's thermal terms. So it would fill only with more of the inhibitor, or less of that gas."]}}}, "precursor_on_a_full_layer": {"TiN(100)": {"note": "These take the layer as given, though r²SCAN+rVV10 doesn't show it to stay at 350 °C.", "not_searched": ["The clean face's reaction Mo(CO)₆ → MoC₆O₆*, with new covalent bonds wasn't searched here."], "whole_molecule": {"held_by": "no bond or hydrogen bond, going by distances", "shortest_distances_Å": {"its O to an inhibitor's H": 2.55}, "height_of_its_Mo_above_the_undisturbed_layer's_highest_heavy_atom_Å": 4.1, "bader_charge_of_the_bound_molecule_e": -0.05, "binding_energy_eV": {"r²SCAN+rVV10": -0.32, "rev-vdW-DF2": -0.26, "optB88-vdW": -0.42, "spread": "0.16 eV (50%)"}, "vibrations": "estimated", "desorption": {"log10_rate_constant_per_second": {"r²SCAN+rVV10": ["at once", "at once", "at once"], "rev-vdW-DF2": ["at once", "at once", "at once"], "optB88-vdW": [12.7, "at once", "at once"]}}}}, "SiO₂": "It wasn't calculated, since this layer isn't shown to stay at any of these temperatures, by any of the methods."}, "precursor_on_a_layer_with_one_molecule_missing": {"SiO₂": "It wasn't calculated, since this layer isn't shown to stay at any of these temperatures, by any of the methods."}, "run_times": {"about": "Measured hours of all the calculations that this pair draws on, most of which other records share. A card is a GPU.", "programs": ["dft", "dft", "PET-MAD-S 1.6.0", "simple-dftd3 1.7"], "r²SCAN+rVV10": {"core_hours": 3089.1}, "rev-vdW-DF2": {"core_hours": 241.84}, "optB88-vdW": {"core_hours": 195.65}, "HSE06-D3(BJ)": {"core_hours": 1.36, "card_hours": 0.11}, "ωB97M-V": {"core_hours": 20.85, "card_hours": 0.17}, "searches, and other runs": {"core_hours": 979.76, "card_hours": 0.36}}}